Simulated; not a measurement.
{"formula": "MgNbRuAl", "space_group": "F-43m", "property": "effective masses", "method": {"name": "r²SCAN without spin–orbit coupling or phonons, as the bare bands' conductivity masses, averaged over each edge's carriers at 300 K", "program": "The DFT code and BoltzTraP2 26.3.1", "known_error": "We have no test on the edges of a gap that may lie between d levels, whose masses depend strongly on the functional."}, "notes": ["The distance to the next band is the least at one k-point, among the states within 0.1 eV of the edge.", "The remaining notes are on the crystal's structure and ground state.", "In an intermetallic compound, boride, carbide or silicide of a transition metal, the gap in r²SCAN can be too wide as well as too narrow."], "caution": "Some of these results are doubtful; see the notes after them.", "values": {"electron_mass_mₑ": 0.35, "electron_density_of_states_mass_mₑ": 0.72, "effective_density_of_conduction_states_at_300_K_per_cm3": 1.5e+19, "conduction_bottom_at": "X", "distance_to_the_next_conduction_band_eV": 0.77, "hole_mass_mₑ": 0.56, "hole_density_of_states_mass_mₑ": 3.2, "effective_density_of_valence_states_at_300_K_per_cm3": 1.4e+20, "valence_top_at": "W", "distance_to_the_next_valence_band_eV": 0.0}, "structure": {"cell": {"a": 6.279}, "sites": [["Mg", "4a", 0, 0, 0], ["Nb", "4c", 0.25, 0.25, 0.25], ["Ru", "4b", 0.5, 0.5, 0.5], ["Al", "4d", 0.75, 0.75, 0.75]], "relaxed_in": "r²SCAN", "starting_structure": "a calculated one from the Open Quantum Materials Database"}, "ground_state": {"method": "r²SCAN", "program": "dft", "energy_above_hull_meV_per_atom": 103, "magnetic_order": "none"}, "notes_on_the_results": {"notes": ["HSE06 puts the valence top at L, so the holes' masses may differ from these."]}, "run_times": {"this_property": ["r²SCAN single point with band energies, 6 runs (4 atoms, 7×7×7 k-mesh): from 5 s (bands at 45 k-points) to 16 s (bands at 320 k-points) on 4 vCPUs (AMD EPYC), summing to 55 s.", "BoltzTraP2, band interpolation and Boltzmann transport (4 atoms, 3 bands, 632 irreducible k-points): 52 s on 4 vCPUs (AMD EPYC).", "Together these used 7.1 vCPU-minutes."]}}